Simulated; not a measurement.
{"formula": "NiPd2Bi4", "space_group": "C2/m", "property": "optical response and colour of a metal", "method": {"name": "r²SCAN", "program": "dft", "known_error": "In our tests on 21 metals, its reflectance near 633 nm missed the measured one by 4 percentage points in the median, but by 19 to 28 in copper, TiN and AuAl₂, and in an earlier test by 38 in VN."}, "notes": ["The spectrum is that of independent particles, without local fields or spin–orbit coupling. The free electrons' damping isn't calculated, but taken as 0.1 eV. The transitions between bands are smeared by 0.1 eV, and their lifetimes, which would smooth peaks and dips, are left out.", "A reflectance is a flat surface's at normal incidence, and the colour is that of its mirror reflection in daylight. They and ε are means over polarisations. The film is free-standing and has that mean ε, and the sunlight is AM1.5G. The sphere is far smaller than the wavelength, and a value for a range is a mean over photon energy.", "The lowest plasmon is taken as the first energy at which ε₁ rises through zero with an ε₂ under 2, or under 5 if that zero is sharp. The strongest peak of energy loss can lie far higher. Over 8 eV ε₁ often grazes zero, so the plasmon can be many eV wide, and another zero could have counted. Its energy hasn't been tested against measurement."], "structure": {"cell": {"a": 13.122, "b": 4.141, "c": 7.102, "beta": 122.08}, "sites": [["Ni", "2a", 0, 0, 0], ["Pd", "4i", 0.2529, 0, 0.2642], ["Bi", "4i", 0.1137, 0, 0.4515], ["Bi", "4i", 0.3814, 0, 0.0459]], "relaxed_in": "r²SCAN", "starting_structure": "a calculated one from the Alexandria database"}, "values": {"unscreened_plasma_energy_of_free_electrons_eV": 5.54, "least_unscreened_plasma_energy_over_polarisations_eV": 4.82, "polarisation_of_plasmon_and_onset": "in the direction in which the crystal conducts best", "lowest_plasmon_eV": 15.01, "interband_onset_eV": null, "reflectance_percent": {"450 nm": 64, "550 nm": 69, "633 nm": 70, "650 nm": 70}, "permittivity_at_633_nm": {"ε1": -15, "ε2": 22}, "interband_ε2": {"0.5 eV": 109, "0.75 eV": 81, "1 eV": 54, "1.25 eV": 38, "1.5 eV": 32, "2 eV": 21, "3 eV": 11, "5 eV": 4.5}, "plasmonic_quality_−ε1/ε2_at_633_nm": 0.67, "colour_CIELAB": {"L*": 86, "a*": 0, "b*": 3, "C*": 3}, "sunlight_absorbed_by_an_opaque_piece_percent": 27, "daylight_through_a_10_nm_film_percent": 21, "width_of_hyperbolic_range_eV": 0.0, "absorption_of_a_small_sphere_in_water_um2_per_um3": {"400 to 700 nm": 14, "700 to 1350 nm": 3.1}, "mean_interband_ε2_from_800_to_2500_nm": 60}, "ground_state": {"method": "r²SCAN", "program": "dft", "energy_above_hull_meV_per_atom": 31, "magnetic_order": "none"}, "notes_on_the_results": {"notes": ["The free electrons' plasma energy is 5.54 eV (6.2 along b, 5.5 at 3° from c and 4.8 nearly perpendicular to the bc plane). The plasmon is given for light polarised in the direction in which the crystal conducts best. With the transitions between bands, the lowest plasmon lies at 15.01 eV, where that polarisation's ε₁ rises through zero and ε₂, with the free electrons' part, is 0.91.", "For light polarised in the direction in which the crystal conducts best, the ε₂ of the transitions between bands is already over 1 at 0.3 eV, the lowest energy that is looked at, so no onset is given. A clear window, in which it stays under 1 just above the plasmon, is looked for only where the plasmon lies under 5 eV.", "At 633 nm, depending on the polarisation, the reflectance runs from 68 to 72%, a contrast of 4 points.", "The absorption of a small sphere of it in water has no strong, clear peak between 0.5 and 5 eV, but rises to 122 μm² per μm³ by 5 eV. The sphere's plasmon needs ε₁ near −3.5 and a small ε₂."]}, "run_times": {"this_property": ["r²SCAN single point with independent-particle optics (7 atoms, 384 k-points, 96-point k-mesh for the optics, 121 bands, k·p interpolation between the k-points): 2.9 min on 4 vCPUs (Intel Xeon)."]}}